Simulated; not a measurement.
{"formula": "Sc4GeSe3", "space_group": "I4/mmm", "property": "orbital make-up of the electronic states", "method": {"name": "r²SCAN, with Löwdin's projections of the states", "program": "our DFT code", "known_error": "In our tests on 61 crystals, our DFT code and VASP agreed within 0.05 eV on a centre and 1 point on a share nine times in ten, but another choice of orbitals often changes a share by 10 to 60% of itself, and typically moves a centre by 0.1 eV, or by 0.3 for an early metal's d and 0.7 for a metal's p."}, "notes": ["Our DFT code projects the states on free atoms' orbitals, made orthogonal by Löwdin's method, and our own script averages over energy, so counts and shares are approximate.", "A shell's centre is the mean energy of the middle 80% of its filled states, over all its element's atoms, and its marks are the means around their 10% and 90% points. Its count includes its share of the bonds, so a formally empty shell has one too.", "Energies are from the Fermi level, and states are counted down to −17 eV. A shell may have gaps between its marks, so its centre is a mean and needn't be a level. Weight in a distant band can pull a mark far out, and the centre too.", "Densities of states are of both spins, and are converged to about 5%, except beside narrow peaks and in dips. Those at the Fermi level are averaged over about 0.1 eV, so beside a steep edge they take in its tail.", "The rest of the states lies in shells that aren't named, such as most elements' outer s, or in no orbital, as between the atoms. Most metals' empty p shells aren't projected on, so their neighbours' counts and shares take in part of that weight.", "The d shell of Sc is wide enough to take in part of the neighbours' states, so its weight in the filled states and at the Fermi level can be too high.", "These states are calculated without spin–orbit coupling, which would split Se 4p."], "structure": {"cell": {"a": 5.463, "c": 11.009}, "sites": [["Sc", "4c", 0, 0.5, 0], ["Sc", "4e", 0, 0, 0.2401], ["Ge", "2a", 0, 0, 0], ["Se", "2b", 0, 0, 0.5], ["Se", "4d", 0, 0.5, 0.25]], "relaxed_in": "r²SCAN", "starting_structure": "a calculated one from the Alexandria database"}, "values": {"filled_shells": {"Sc 3d": {"electrons_per_atom": 1.9, "centre_eV": -3.17, "lower_mark_eV": null, "upper_mark_eV": -0.3}, "Ge 4s": {"electrons_per_atom": 1.4, "centre_eV": -8.97, "lower_mark_eV": -9.2, "upper_mark_eV": -7.1}, "Ge 4p": {"electrons_per_atom": 3.4, "centre_eV": -2.34, "lower_mark_eV": -4.8, "upper_mark_eV": -1.6}, "Se 4p": {"electrons_per_atom": 4.7, "centre_eV": -5.04, "lower_mark_eV": -6.2, "upper_mark_eV": -3.8}}, "states_at_the_fermi_level_per_eV_per_atom": 0.41, "mean_states_per_eV_per_atom_in_ranges_from_the_fermi_level": {"−1.5 to 0 eV": 0.19, "−0.3 to 0 eV": 0.35, "0 to 0.3 eV": 0.47, "0 to 1.5 eV": 0.96}, "shares_at_the_fermi_level_percent": {"Sc 3d": 86, "Se 4p": 5, "Ge 4p": 3, "the rest": 6}, "states_at_the_fermi_level_per_eV_per_atom_of_its_element": {"Sc 3d": 0.72, "Ge 4s": 0.002, "Ge 4p": 0.1, "Se 4p": 0.052}}, "ground_state": {"method": "r²SCAN", "program": "our DFT code", "energy_above_hull_meV_per_atom": 0, "magnetic_order": "none"}, "notes_on_the_results": {"notes": ["Part of Sc 3d lies far down, among the s bands, which pull its lower mark down to −8.3 eV, so that isn't given as a value.", "Within 1.5 eV of the Fermi level the density of states, per eV and atom and averaged over about 0.1 eV, is highest (1.81) at the upper end of that range. Within 1.5 eV of the Fermi level it is lowest (0.072) at −1.25 eV."]}, "run_times": {"this_property": ["Our DFT code, r²SCAN single point with density of states (8 atoms, 7×7×7 k-mesh, 14×14×14 k-mesh for the density of states): 22 s on 16 vCPUs (AMD EPYC)."]}}